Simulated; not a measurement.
{"reaction": "Sn(OtBu)2 → Sn(OH)(OtBu) + Me2C=CH2", "what": "Loss of an alkene from OtBu in bis(tert-butoxo)tin, in the gas", "ligands": {"OtBu": "tert-butoxo", "OH": "hydroxo"}, "about": "Each species is calculated as one uncharged molecule in vacuum, in its lowest form found, whatever its form in a real solid, liquid or vapour. Molecules are chosen to fill series, and some have never been made.", "series": ["Loss of an alkene from OtBu in M(OtBu)2, in the gas", "Loss of an alkene from X in SnX2, in the gas"], "method": {"program": "The DFT code, in Gaussian basis sets, with all electrons and scalar relativity (X2C).", "structures": "Shapes, conformers and spins were searched with the learned potential OrbMol-v2. The lowest few of each spin were then relaxed in PBE0-D3(BJ), which also gave the harmonic vibrations. That used x2c-TZVPPall on C and H, and the energies' basis on other atoms.", "energies": "Single points on those structures, each with a search for lower electronic states, in x2c-TZVPPall (quadruple zeta from K on) with added diffuse functions, and with no counterpoise correction. Open shells are unrestricted, and so is a singlet where that lowers it. Each species has the spin that is lowest in ωB97M-V, which is the main method. ωB97M(2) is a double hybrid.", "CCSD(T)": "On restricted Hartree–Fock orbitals, in x2c-TZVPPall, plus MP2's change on going to x2c-QZVPPall with added diffuse functions. Hf to Hg instead have cc-pwCVTZ-PP and cc-pwCVQZ-PP, with core potentials. The valence is correlated, with any shells just under it, and the rest is frozen. It isn't extrapolated to a complete basis.", "thermal_terms": "An ideal gas at 1 bar, of rigid rotors with PBE0-D3(BJ)'s unscaled harmonic vibrations. The entropy of modes under about 100 cm⁻¹ is damped by Grimme's formula. Only one conformer counts, so entropies and free energies of floppy molecules are rough. All the methods share these terms, and the spin–orbit shift.", "charges_and_bond_orders": "Intrinsic charges and spin populations come from the DFT code's own form of intrinsic atomic orbitals, and bond orders are Wiberg–Mayer indices in similar orbitals.", "spin_orbit_coupling": "Its shift is that of self-consistent two-component PBE0, in a triple-zeta basis with spin–orbit core potentials on heavy atoms. A light degenerate radical has its first-order lowering instead, and a free F, Cl or Br atom has its hydride's shift plus that lowering (an atom's from the DFT code's built-in PBE atom)."}, "check_against_measurements": "This kind of step is unchecked, as the check had no such case. On 16 measured enthalpies of reductive elimination (of H2, CH4, SiH4 or a halogen, mostly from groups 13 and 14), ωB97M-V is off by a mean of 11 kJ/mol (3.7%), and passes the marks that were set beforehand.", "check_of_the_search": "Of 139 random reactions that were searched again, with 2.5 times the effort and other random starts, 0 of 263 species and 2 of 32 saddles came out over 4 kJ/mol lower. The largest fall in a barrier was 41 kJ/mol (13%). The reaction enthalpies moved by a mean of 0.1 kJ/mol (0.04%). That leaves out 1 whose repeat hadn't ended.", "products_less_reactants": {"enthalpy_at_298_K_kJ_per_mol": {"ωB97M-V": 57.9, "PBE0-D3(BJ)": 62.4, "r²SCAN-D4": 59.6, "ωB97M(2)": 61.2, "CCSD(T)": 58.5}, "agreement": "The 5 values agree on its sign. They span 5 kJ/mol, or 8% of ωB97M-V's.", "its_parts_kJ_per_mol": {"ωB97M-V electronic energy": 67.2, "spin–orbit shift": -0.1, "PBE0-D3(BJ) zero-point energy": -11.0, "heating to 298 K": 1.8}, "PBE0-D3(BJ)_entropy_at_298_K_J_per_mol_K": 187, "ωB97M-V_Gibbs_energy_at_1_bar_kJ_per_mol": {"298 K": 2, "500 K": -38, "700 K": -78}, "D3(BJ)_dispersion's_part_of_PBE0's_value_kJ_per_mol": 17.4}, "barrier": {"path": "One step, in the reactant's spin, in which a hydrogen moves from the alkyl group's second carbon to the ligand's donor atom, whose bond to that group breaks. No other mechanism was searched, and one may be faster.", "search": "It's the lowest found in 40 tries with the learned potential OrbMol-v2, refined in PBE0-D3(BJ). Only the potential's own saddle, which lies close by, was followed downhill to both sides.", "check_against_measurements": "This kind of step is unchecked, as the check had no such case. A check on 9 measured activation energies (of β-hydride elimination from alkyls of B, Al and Ga, and of the decay of SiH4, Si2H6 and GeH4) missed its marks, as only 5 gave a saddle in PBE0. With ωB97M-V added for such saddles, 9 of the same cases give one, and ωB97M-V is off by a mean of 10 kJ/mol (6.3%), and most on Si2H6, whose saddle lies under its products. Its changes between like molecules are 83% off, and too few are clear for a verdict.", "from_the_separate_reactants_to_the_saddle_without_tunnelling": {"enthalpy_at_298_K_kJ_per_mol": {"ωB97M-V": 241.9, "PBE0-D3(BJ)": 233.2, "r²SCAN-D4": 217.0, "ωB97M(2)": 240.1, "CCSD(T)": 245.5}, "agreement": "The 5 values agree on its sign. They span 28 kJ/mol, or 12% of ωB97M-V's.", "its_parts_kJ_per_mol": {"ωB97M-V electronic energy": 261.5, "spin–orbit shift": -0.2, "PBE0-D3(BJ) zero-point energy": -20.3, "heating to 298 K": 1.0}, "PBE0-D3(BJ)_entropy_at_298_K_J_per_mol_K": 6, "ωB97M-V_Gibbs_energy_at_1_bar_kJ_per_mol": {"298 K": 240, "500 K": 239, "700 K": 238}, "D3(BJ)_dispersion's_part_of_PBE0's_value_kJ_per_mol": -0.7}, "saddle_in_PBE0-D3(BJ)": {"imaginary_wavenumber_cm⁻¹": 1643, "breaking": [{"bond": "C–H", "length_Å": 1.303, "order": 0.46}, {"bond": "O–C", "length_Å": 2.087, "order": 0.31}], "forming": [{"bond": "O–H", "length_Å": 1.335, "order": 0.32}], "moving_hydrogen's_intrinsic_charge_e": 0.33, "centre's_intrinsic_charge_e": 0.87, "atoms_Å": "Sn 0.000 0.000 0.000; C 2.711 2.167 0.610; C 2.044 2.187 -0.763; C 3.093 2.423 -1.843; C 0.992 3.292 -0.816; O 1.452 0.936 -1.037; H 3.231 3.106 0.816; H 1.967 2.016 1.397; H 3.436 1.353 0.660; H 3.839 1.626 -1.818; H 3.602 3.379 -1.703; H 2.622 2.421 -2.827; H 0.488 3.281 -1.784; H 1.438 4.278 -0.668; H 0.240 3.144 -0.035; C 0.260 -3.230 -2.969; C 1.046 -2.058 -2.984; C 0.669 -0.906 -3.841; C 2.426 -2.066 -2.436; O 0.039 -1.483 -1.248; H -0.543 -3.311 -3.693; H 0.737 -4.157 -2.670; H -0.188 -2.623 -1.906; H 1.166 -1.041 -4.810; H -0.405 -0.876 -4.014; H 1.004 0.033 -3.403; H 2.699 -1.086 -2.049; H 2.539 -2.820 -1.659; H 3.105 -2.323 -3.259"}}, "rates": {"method": "Transition-state theory for this one path, with no tunnelling or recrossing. It's capped where the step or its reverse would outrun the collisions of hard spheres 5 Å across. It's the forward rate alone, in the high-pressure limit, so a small molecule at a reactor's pressure can be far slower, and a surface far faster. The rates aren't checked against measurements, and an error of 10 kJ/mol changes one 8-fold at 300 °C. The methods share their entropies, whose error can be tenfold too, and isn't in the spread.", "200 °C": {"log10_of_the_rate_per_s": {"ωB97M-V": -13.4, "PBE0-D3(BJ)": -12.5, "r²SCAN-D4": -10.7, "ωB97M(2)": -13.2, "CCSD(T)": -13.8}, "spread_across_methods_in_powers_of_ten": 3.1, "in_ωB97M-V": {"set_by": "the saddle", "ΔH_kJ_per_mol": 242, "log10_of_the_prefactor_of_exp(−ΔH/RT)_per_s": 13.4}}, "300 °C": {"log10_of_the_rate_per_s": {"ωB97M-V": -8.7, "PBE0-D3(BJ)": -7.9, "r²SCAN-D4": -6.4, "ωB97M(2)": -8.5, "CCSD(T)": -9.0}, "spread_across_methods_in_powers_of_ten": 2.6, "in_ωB97M-V": {"set_by": "the saddle", "ΔH_kJ_per_mol": 243, "log10_of_the_prefactor_of_exp(−ΔH/RT)_per_s": 13.4}}, "400 °C": {"log10_of_the_rate_per_s": {"ωB97M-V": -5.3, "PBE0-D3(BJ)": -4.7, "r²SCAN-D4": -3.4, "ωB97M(2)": -5.2, "CCSD(T)": -5.6}, "spread_across_methods_in_powers_of_ten": 2.2, "in_ωB97M-V": {"set_by": "the saddle", "ΔH_kJ_per_mol": 243, "log10_of_the_prefactor_of_exp(−ΔH/RT)_per_s": 13.5}}}, "species": [{"species": "Sn(OtBu)2", "name": "bis(tert-butoxo)tin", "formula": "C8H18O2Sn", "spin": "singlet", "spins_tried": ["singlet", "triplet"], "starts_relaxed": {"by the learned potential": 38, "by DFT, until clearly higher": 3}, "in_PBE0-D3(BJ)": {"bonds_to_the_centre": [{"ligand": "OtBu", "count": 1, "distances_Å": {"Sn–O": 1.991}, "bond_order": 0.81, "relaxed_force_constant_N_per_m": 266, "ligand's_intrinsic_charge_e": -0.47}, {"ligand": "OtBu", "count": 1, "distances_Å": {"Sn–O": 1.964}, "bond_order": 0.88, "relaxed_force_constant_N_per_m": 298, "ligand's_intrinsic_charge_e": -0.46}], "angles_degrees": {"O–Sn–O": [97]}, "centre's_charge_e": {"intrinsic": 0.92, "Bader": 1.3}, "dipole_moment_D": 1.91, "highest_filled_level_eV": -6.96, "orbital_gap_eV": 5.1, "zero_point_energy_kJ_per_mol": 657.3, "entropy_at_298_K_J_per_mol_K": 514, "strongest_harmonic_infrared_bands_[cm⁻¹,km/mol]": [[991, 274], [1215, 226], [1229, 114], [3046, 113], [3129, 158]], "atoms_Å": "Sn 0.000 0.000 0.000; C 2.075 2.959 -1.788; C 0.782 2.846 -0.990; C -0.239 3.855 -1.500; C 1.061 3.093 0.488; O 0.246 1.559 -1.215; H 2.511 3.956 -1.699; H 2.805 2.229 -1.431; H 1.880 2.758 -2.843; H -0.455 3.666 -2.553; H 0.129 4.878 -1.398; H -1.171 3.765 -0.939; H 0.145 2.996 1.077; H 1.455 4.098 0.648; H 1.798 2.382 0.872; C -1.734 -2.470 -3.084; C -1.141 -1.118 -2.711; C -2.172 -0.016 -2.918; C 0.106 -0.843 -3.541; O -0.796 -1.200 -1.335; H -2.613 -2.676 -2.471; H -2.029 -2.491 -4.135; H -1.003 -3.261 -2.912; H -2.494 0.025 -3.961; H -3.050 -0.206 -2.297; H -1.748 0.952 -2.647; H 0.533 0.123 -3.269; H 0.850 -1.623 -3.364; H -0.131 -0.832 -4.607"}}, {"species": "Sn(OH)(OtBu)", "name": "(tert-butoxo)(hydroxo)tin", "formula": "C4H10O2Sn", "spin": "singlet", "spins_tried": ["singlet", "triplet"], "starts_relaxed": {"by the learned potential": 38, "by DFT, until clearly higher": 5}, "in_PBE0-D3(BJ)": {"bonds_to_the_centre": [{"ligand": "OH", "count": 1, "distances_Å": {"Sn–O": 1.971}, "bond_order": 0.88, "relaxed_force_constant_N_per_m": 310, "ligand's_intrinsic_charge_e": -0.49}, {"ligand": "OtBu", "count": 1, "distances_Å": {"Sn–O": 1.988}, "bond_order": 0.82, "relaxed_force_constant_N_per_m": 278, "ligand's_intrinsic_charge_e": -0.47}], "angles_degrees": {"O–Sn–O": [91]}, "centre's_charge_e": {"intrinsic": 0.96, "Bader": 1.31}, "dipole_moment_D": 2.47, "highest_filled_level_eV": -7.1, "orbital_gap_eV": 5.15, "zero_point_energy_kJ_per_mol": 363.0, "entropy_at_298_K_J_per_mol_K": 411, "strongest_harmonic_infrared_bands_[cm⁻¹,km/mol]": [[454, 80], [612, 117], [781, 91], [995, 136], [1224, 145]], "atoms_Å": "Sn 0.000 0.000 0.000; O 1.129 -1.002 1.268; H 2.053 -0.748 1.187; C 0.800 3.161 -1.325; C 1.651 1.957 -1.713; C 3.112 2.368 -1.833; C 1.163 1.372 -3.034; O 1.587 0.973 -0.697; H 0.882 3.961 -2.064; H 1.122 3.551 -0.358; H -0.256 2.882 -1.253; H 3.466 2.766 -0.881; H 3.246 3.130 -2.603; H 3.723 1.501 -2.089; H 1.744 0.484 -3.287; H 1.261 2.093 -3.849; H 0.109 1.088 -2.965"}}, {"species": "Me2C=CH2", "name": "isobutene", "formula": "C4H8", "smiles": "C=C(C)C", "spin": "singlet"}], "run_times": ["search over shapes, conformers and spins, with the learned potential OrbMol-v2, 3 runs (12 to 29 atoms): 18 to 362 s each on 4 vCPUs (AMD EPYC, Intel Xeon).", "PBE0-D3(BJ) relaxations and vibrations, in the DFT code (29 atoms): 363 s on 16 vCPUs (AMD EPYC).", "single points in four functionals, with PBE0's charges and bond orders, in the DFT code, 2 runs (29 atoms): 155 to 177 s each on 16 vCPUs (AMD EPYC).", "PBE0-D3(BJ) relaxations and vibrations, in the DFT code (17 atoms): 405 s on 8 vCPUs (AMD EPYC).", "single points in four functionals, with PBE0's charges and bond orders, in the DFT code (17 atoms): 111 s on 8 vCPUs (AMD EPYC).", "PBE0-D3(BJ) relaxations and vibrations, in the DFT code (12 atoms): 16 s on 4 vCPUs (AMD EPYC).", "single points in four functionals, with PBE0's charges and bond orders, in the DFT code (12 atoms): 53 s on 4 vCPUs (AMD EPYC).", "PBE0 single points without and with spin–orbit coupling, in the DFT code, 2 runs (29 atoms): 39 to 42 s each on 8 vCPUs (AMD EPYC).", "CCSD(T) in a triple-zeta basis, and MP2 in a quadruple-zeta one, in the DFT code (29 atoms): 51 s on one H100.", "PBE0 single points without and with spin–orbit coupling, in the DFT code, 2 runs (12 to 17 atoms): 4 to 15 s each on 4 vCPUs (AMD EPYC).", "CCSD(T) in a triple-zeta basis, and MP2 in a quadruple-zeta one, in the DFT code (17 atoms): 335 s on 16 vCPUs (AMD EPYC).", "CCSD(T) in a triple-zeta basis, and MP2 in a quadruple-zeta one, in the DFT code (12 atoms): 16 s on 8 vCPUs (AMD EPYC).", "search for the saddle point, with the learned potential OrbMol-v2 (29 atoms): 623 s on 4 vCPUs (AMD EPYC).", "PBE0-D3(BJ) saddle search and vibrations, in the DFT code (29 atoms): 199 s on 16 vCPUs (AMD EPYC).", "CCSD(T) in a triple-zeta basis, and MP2 in a quadruple-zeta one, in the DFT code (29 atoms): 44 s on one H200."]}